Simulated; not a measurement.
{"formula": "Zr2CuGa3", "space_group": "Cm", "property": "orbital make-up of the electronic states", "method": {"name": "r²SCAN, with Löwdin's projections of the states", "program": "our DFT code", "known_error": "In our tests on 61 crystals, our DFT code and VASP agreed within 0.05 eV on a centre and 1 point on a share nine times in ten, but another choice of orbitals often changes a share by 10 to 60% of itself, and typically moves a centre by 0.1 eV, or by 0.3 for an early metal's d and 0.7 for a metal's p."}, "notes": ["Our DFT code projects the states on free atoms' orbitals, made orthogonal by Löwdin's method, and our own script averages over energy, so counts and shares are approximate.", "A shell's centre is the mean energy of the middle 80% of its filled states, over all its element's atoms, and its marks are the means around their 10% and 90% points. Its count includes its share of the bonds, so a formally empty shell has one too.", "Energies are from the Fermi level, and states are counted down to −12 eV, or −17 for Zr 4d, Ga 4s and Ga 4p. A shell may have gaps between its marks, so its centre is a mean and needn't be a level. Weight in a distant band can pull a mark far out, and the centre too.", "Densities of states are of both spins, and are converged to about 5%, except beside narrow peaks and in dips. Those at the Fermi level are averaged over about 0.1 eV, so beside a steep edge they take in its tail.", "The rest of the states lies in shells that aren't named, such as most elements' outer s, or in no orbital, as between the atoms. Most metals' empty p shells aren't projected on, so their neighbours' counts and shares take in part of that weight."], "values": {"filled_shells": {"Zr 4d": {"electrons_per_atom": 3.1, "centre_eV": -1.99, "lower_mark_eV": -6.0, "upper_mark_eV": -0.4}, "Cu 3d": {"electrons_per_atom": 9.6, "centre_eV": -3.55, "lower_mark_eV": -4.2, "upper_mark_eV": -2.5}, "Ga 4s": {"electrons_per_atom": 1.0, "centre_eV": -7.19, "lower_mark_eV": -9.7, "upper_mark_eV": -3.0}, "Ga 4p": {"electrons_per_atom": 2.4, "centre_eV": -3.23, "lower_mark_eV": -7.5, "upper_mark_eV": -0.9}}, "states_at_the_fermi_level_per_eV_per_atom": 0.33, "mean_states_per_eV_per_atom_in_ranges_from_the_fermi_level": {"−1.5 to 0 eV": 0.59, "−0.3 to 0 eV": 0.4, "0 to 0.3 eV": 0.32, "0 to 1.5 eV": 0.37}, "shares_at_the_fermi_level_percent": {"Zr 4d": 69, "Ga 4p": 19, "Cu 3d": 5, "Ga 4s": 2, "the rest": 5}, "states_at_the_fermi_level_per_eV_per_atom_of_its_element": {"Zr 4d": 0.68, "Cu 3d": 0.1, "Ga 4s": 0.012, "Ga 4p": 0.13}}, "structure": {"cell": {"a": 9.916, "b": 4.118, "c": 6.592, "beta": 131.47}, "sites": [["Zr", "2a", 0, 0, 0], ["Zr", "2a", 0.0876, 0, 0.5922], ["Cu", "2a", 0.3758, 0, 0.1896], ["Ga", "2a", 0.3819, 0, 0.5937], ["Ga", "2a", 0.6913, 0, 0.4129], ["Ga", "2a", 0.7156, 0, 0.0073]], "relaxed_in": "r²SCAN", "starting_structure": "a calculated one from the Materials Project"}, "ground_state": {"method": "r²SCAN", "program": "our DFT code", "energy_above_hull_meV_per_atom": 0, "magnetic_order": "none"}, "notes_on_the_results": {"notes": ["Within 1.5 eV of the Fermi level the density of states, per eV and atom and averaged over about 0.1 eV, is highest (0.90) at −0.70 eV. It stays above half of that from −2.68 to −0.43 eV, which reaches beyond those 1.5 eV. Within 1.5 eV of the Fermi level it is lowest (0.31) at +0.10 eV."]}, "run_times": {"this_property": ["Our DFT code, r²SCAN single point with density of states (6 atoms, 10×10×10 k-mesh, 18×18×18 k-mesh for the density of states): 95 s on 16 vCPUs (AMD EPYC)."]}}